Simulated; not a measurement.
{"formula": "SrPt4Ga2", "space_group": "P4_2/mnm", "property": "orbital make-up of the electronic states", "method": {"name": "r²SCAN, with Löwdin's projections of the states", "program": "our DFT code", "known_error": "In our tests on 61 crystals, our DFT code and VASP agreed within 0.05 eV on a centre and 1 point on a share nine times in ten, but another choice of orbitals often changes a share by 10 to 60% of itself, and typically moves a centre by 0.1 eV, or by 0.3 for an early metal's d and 0.7 for a metal's p."}, "notes": ["Our DFT code projects the states on free atoms' orbitals, made orthogonal by Löwdin's method, and our own script averages over energy, so counts and shares are approximate.", "A shell's centre is the mean energy of the middle 80% of its filled states, over all its element's atoms, and its marks are the means around their 10% and 90% points. Its count includes its share of the bonds, so a formally empty shell has one too.", "Energies are from the Fermi level, and states are counted down to −12 eV, or −17 for Ga 4s and Ga 4p. A shell may have gaps between its marks, so its centre is a mean and needn't be a level. Weight in a distant band can pull a mark far out, and the centre too.", "Densities of states are of both spins, and are converged to about 5%, except beside narrow peaks and in dips. Those at the Fermi level are averaged over about 0.1 eV, so beside a steep edge they take in its tail.", "The rest of the states lies in shells that aren't named, such as most elements' outer s, or in no orbital, as between the atoms. Most metals' empty p shells aren't projected on, so their neighbours' counts and shares take in part of that weight.", "The empty d shell of Sr is projected on for the shares, and not for the counts.", "The d shell of Sr is wide enough to take in part of the neighbours' states, so its weight at the Fermi level can be too high.", "These states are calculated without spin–orbit coupling, which would split Pt 5d."], "values": {"filled_shells": {"Pt 5d": {"electrons_per_atom": 9.0, "centre_eV": -3.28, "lower_mark_eV": -5.5, "upper_mark_eV": -1.3}, "Ga 4s": {"electrons_per_atom": 1.3, "centre_eV": -7.15, "lower_mark_eV": -9.0, "upper_mark_eV": -1.7}, "Ga 4p": {"electrons_per_atom": 2.3, "centre_eV": -3.77, "lower_mark_eV": -6.5, "upper_mark_eV": -0.9}}, "states_at_the_fermi_level_per_eV_per_atom": 0.38, "mean_states_per_eV_per_atom_in_ranges_from_the_fermi_level": {"−1.5 to 0 eV": 0.68, "−0.3 to 0 eV": 0.39, "0 to 0.3 eV": 0.38, "0 to 1.5 eV": 0.36}, "shares_at_the_fermi_level_percent": {"Pt 5d": 50, "Ga 4p": 20, "Sr 4d": 10, "Ga 4s": 8, "the rest": 11}, "states_at_the_fermi_level_per_eV_per_atom_of_its_element": {"Sr 4d": 0.27, "Pt 5d": 0.33, "Ga 4s": 0.1, "Ga 4p": 0.27}}, "structure": {"cell": {"a": 7.866, "c": 4.005}, "sites": [["Sr", "2a", 0, 0, 0], ["Pt", "8i", 0.1627, 0.5826, 0], ["Ga", "4f", 0.2741, 0.2741, 0]], "relaxed_in": "r²SCAN", "starting_structure": "a calculated one from the Alexandria database"}, "ground_state": {"method": "r²SCAN", "program": "our DFT code", "energy_above_hull_meV_per_atom": 38, "magnetic_order": "none"}, "notes_on_the_results": {"notes": ["Within 1.5 eV of the Fermi level the density of states, per eV and atom and averaged over about 0.1 eV, is highest (1.39) at −1.30 eV. Within 1.5 eV of the Fermi level it is lowest (0.26) at +0.55 eV."]}, "run_times": {"this_property": ["Our DFT code, r²SCAN single point with density of states, 2 runs (14 atoms, 225 k-points, 1,296-point k-mesh for the density of states): 31 to 35 s each on 16 vCPUs (AMD EPYC).", "Of these, the runs added for the analysis of the shells (methods run: r²SCAN) used 8.3 vCPU-minutes.", "Of these, the runs added for the analysis of the Fermi level (methods run: r²SCAN) used 9.3 vCPU-minutes.", "A calculation may also rest on runs that weren't added for it."]}}